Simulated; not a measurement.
{"formula": "C11H10BrN3O", "space_group": "P-1", "property": "relaxed structure and formation energy", "method": {"name": "r²SCAN+rVV10", "program": "dft", "known_error": "On molecular and organic crystals with hydrogen in our tests, none with a Hubbard U, it put 14 formation energies 0.1 eV per atom below their measured enthalpies, and made volumes 5% too small, on average. Its competing phases and elements may have used any of our builds. Put on one zero, their energies agreed within 0.13 meV per atom in nine of ten, but about one magnetic run in fifty ended in another state."}, "notes": ["The hull is built from a list of measured and predicted phases of these elements, in the same method. Most of those were relaxed by a learned potential and then loosely by DFT, which in a few left the potential's cell as it was.", "The formation energy leaves out zero-point energy, which matters with so much hydrogen.", "The cohesive energy is relative to free atoms, and not to free molecules.", "An organic compound can lie far above the hull and still keep, since its bonds change only over high barriers.", "The groups are judged by their atoms' distances, and leave out bonds to metals.", "A label such as C1 counts that element's sites, in the structure's order.", "The formation energy is relative to graphite, H₂ molecules, O₂ molecules, N₂ molecules and solid Br₂.", "Our list of phases has no other structure of this formula, so none was compared.", "In a crystal of molecules, the gap in r²SCAN+rVV10 was typically 35 to 45% narrower than by G₀W₀ in our tests."], "values": {"formation_energy_eV_per_atom": -0.043, "energy_above_hull_meV_per_atom": 306, "cohesive_energy_eV_per_atom": 4.92, "band_gap_eV": 3.53, "gap_is_direct": false, "least_direct_gap_eV": 3.55, "density_g_per_cm3": 1.78, "volume_Å3_per_atom": 10.04, "magnetic_order": "none", "covalent_groups_of_non_metals_per_formula_unit": {"C11H10BrN3O": 1}, "dimensions_of_bonding": 0, "is_polar": false, "nearest_neighbours_Å": {"C–H": 1.08, "C–O": 1.23, "N–N": 1.29, "C–N": 1.35, "C–C": 1.39, "C–Br": 1.9}, "neighbours": {"C1, C2 and C9": "1 N at 1.35 to 1.42 Å and 2 C at 1.39 to 1.48 Å", "C3": "1 O at 1.23 Å and 2 C at 1.47 and 1.50 Å", "C4 and C7": "3 H at 1.08 to 1.09 Å and 1 C at 1.48 to 1.50 Å", "C5, C6, C10 and C11": "1 H at 1.08 Å and 2 C at 1.39 Å (C–C–C 119 to 120°)", "C8": "2 C at 1.39 Å (122° apart) and 1 Br at 1.90 Å", "H1, H2, H3, H4, H5, H6, H7, H8, H9 and H10": "1 C at 1.08 to 1.09 Å", "O": "1 C at 1.23 Å", "N1": "1 N at 1.29 Å and 1 C at 1.37 Å (N–N–C 110°)", "N2": "2 N at 1.29 and 1.37 Å (107° apart)", "N3": "2 C at 1.35 and 1.42 Å and 1 N at 1.37 Å", "Br": "1 C at 1.90 Å"}, "lowest_mixture_of_other_formulas": [{"formula": "C", "share_of_atoms": 0.404}, {"formula": "NH4Br", "space_group": "P-43m", "share_of_atoms": 0.231, "formation_energy_eV_per_atom": -0.6, "structure_is_from": "the Materials Project"}, {"formula": "NH4CH2O2N", "space_group": "Ibam", "share_of_atoms": 0.211, "formation_energy_eV_per_atom": -0.731, "structure_is_from": "the Materials Project"}, {"formula": "NH3", "space_group": "P2_13", "share_of_atoms": 0.154, "formation_energy_eV_per_atom": -0.365, "structure_is_from": "the Materials Project"}], "energy_above_that_mixture_meV_per_atom": 306}, "structure": {"cell": {"a": 5.464, "b": 6.451, "c": 15.085, "alpha": 85.95, "beta": 79.81, "gamma": 89.36}, "sites": [["C", "2i", -0.0051, 0.1156, 0.347], ["C", "2i", 0.153, 0.7107, 0.6643], ["C", "2i", 0.1753, 0.0794, 0.4076], ["C", "2i", 0.2107, 0.5265, 0.6115], ["C", "2i", 0.2803, 0.4183, 0.1224], ["C", "2i", 0.3355, 0.4105, 0.8062], ["C", "2i", 0.3235, 0.8825, 0.3995], ["C", "2i", 0.3453, 0.6264, 0.104], ["C", "2i", 0.3992, 0.619, 0.7871], ["C", "2i", 0.41, 0.2948, 0.1773], ["C", "2i", 0.4649, 0.2865, 0.8609], ["H", "2i", 0.1135, 0.3875, 0.6452], ["H", "2i", 0.1548, 0.5542, 0.5462], ["H", "2i", 0.134, 0.3521, 0.0933], ["H", "2i", 0.1816, 0.3442, 0.7814], ["H", "2i", 0.1982, 0.7488, 0.4126], ["H", "2i", 0.365, 0.1316, 0.1913], ["H", "2i", 0.4099, 0.494, 0.6019], ["H", "2i", 0.4238, 0.8741, 0.3303], ["H", "2i", 0.4114, 0.1257, 0.8774], ["H", "2i", 0.4539, 0.8748, 0.4465], ["O", "2i", 0.2077, 0.209, 0.4601], ["N", "2i", 0.0291, 0.0174, 0.7175], ["N", "2i", 0.1766, 0.9379, 0.7687], ["N", "2i", 0.2544, 0.7497, 0.737], ["Br", "2i", 0.1772, 0.7976, 0.0268]], "relaxed_in": "r²SCAN+rVV10", "before_relaxation": {"source": "a measured one from the Crystallography Open Database", "space_group": "P-1", "cell": {"a": 5.611, "b": 6.488, "c": 15.289, "alpha": 86.34, "beta": 81.78, "gamma": 89.25}, "sites": [["C", "2i", 0.0023, 0.1184, 0.343], ["C", "2i", 0.1434, 0.7101, 0.6681], ["C", "2i", 0.1765, 0.0795, 0.4063], ["C", "2i", 0.2019, 0.5263, 0.615], ["C", "2i", 0.2866, 0.4205, 0.1215], ["C", "2i", 0.3238, 0.4106, 0.8122], ["C", "2i", 0.3264, 0.8856, 0.3975], ["C", "2i", 0.3519, 0.6265, 0.1015], ["C", "2i", 0.3886, 0.6166, 0.7918], ["C", "2i", 0.4181, 0.2979, 0.1755], ["C", "2i", 0.4556, 0.2876, 0.8659], ["H", "2i", 0.1206, 0.4045, 0.6463], ["H", "2i", 0.1472, 0.5506, 0.5571], ["H", "2i", 0.1543, 0.3647, 0.0985], ["H", "2i", 0.1909, 0.3549, 0.7896], ["H", "2i", 0.2217, 0.7646, 0.411], ["H", "2i", 0.3764, 0.1572, 0.1901], ["H", "2i", 0.3764, 0.5029, 0.6067], ["H", "2i", 0.4103, 0.8825, 0.3368], ["H", "2i", 0.4145, 0.1467, 0.8802], ["H", "2i", 0.4448, 0.8834, 0.4388], ["O", "2i", 0.2002, 0.2029, 0.4616], ["N", "2i", 0.0184, 0.0133, 0.7221], ["N", "2i", 0.165, 0.9335, 0.7737], ["N", "2i", 0.2425, 0.7472, 0.7416], ["Br", "2i", 0.1794, 0.7952, 0.0259]]}}, "measured": ["Measured at 100 K: a = 5.611 Å, b = 6.488 Å, c = 15.289 Å, α = 86.34°, β = 81.78° and γ = 89.25° (Zeghada et al., Organic & biomolecular chemistry, 2011; COD 7151916). The relaxed volume is 5.0% smaller. In the measured cell, the relaxed fractional coordinates put every atom but H within 0.11 Å of its measured place, and every H within 0.21 Å. A measured place of H is often rough, above all where it was found with X-rays, which hardly see H and put it too near the atom that it is bonded to."], "notes_on_the_results": {"notes": ["DFT reaches this structure both by itself and after a learned potential has taken the relaxation's first steps. No distortion of lower symmetry was looked for, except any that an order of spins or orbitals brings, so the crystal may be unstable against one.", "Its volume ends 5% smaller than in the measured structure from which it began. The calculation leaves out thermal and zero-point expansion.", "The strongest bonds, judged by their lengths, form separate C₁₁H₁₀ON₃Br groups, and the shortest contact between those is H–H at 2.25 Å. Between atoms other than H it is C–O at 3.15 Å.", "No moments survive from a start with parallel spins.", "The band gap is indirect, from the zone-boundary point k = (0.5, 0.5, 0.5) to a point near k = (0.34, −0.19, 0.05). The least direct gap lies at a point near k = (0.38, −0.19, 0.02). Here k is in the reciprocal axes of the conventional cell."]}, "run_times": {"relaxation_and_ground_state": ["The learned potential PET-MAD, first guess at the structure, which DFT may not use (52 atoms): 26 s on 4 vCPUs (Intel Xeon).", "r²SCAN+rVV10 single point, 2 runs (52 atoms, spin-polarised): 10 s (24 k-points) and 14 s (16 k-points) on 16 vCPUs (AMD EPYC).", "r²SCAN+rVV10 relaxation, 5 runs (52 atoms): from 12 s (24 k-points, 2 steps) to 27 s (16 k-points, 14 steps) on 16 vCPUs (AMD EPYC), summing to 1.7 min.", "r²SCAN+rVV10 single point with band energies, 2 runs (52 atoms, 24 k-points): 13 s (bands at 38 k-points) and 24 s (bands at 84 k-points) on 16 vCPUs.", "Together these used 45 vCPU-minutes."]}}